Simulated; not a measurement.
{"formula": "K6MnS4", "space_group": "P6_3mc", "property": "altermagnetism and spin splitting", "method": {"name": "r²SCAN+rVV10", "program": "dft", "known_error": "Its classing of a given order agreed with a second analysis for all 137 antiferromagnets in our tests, and r²SCAN overstated the largest splitting by 40% in the one metal that we set against photoemission (Yang et al., arXiv:2405.12575)."}, "notes": ["These values belong to the calculated collinear order, which may well not be the real one, and another order would have others.", "In the calculated order, spins are opposed in all of the Mn–Mn pairs at 6.82 Å and in none at 7.58 Å. The real crystal's pattern can be another.", "A mean splitting is over a k-mesh with points where symmetry allows no splitting, which in our tests made it typically 5% too low, and can hide most of a small one.", "The remaining notes are on the crystal's structure and ground state.", "Without a U, the gap in r²SCAN+rVV10 of a compound with moments on an open d shell can be several times too narrow.", "r²SCAN+rVV10 can choose the wrong magnetic order, or give one to a crystal that really has none."], "values": {"is_altermagnet": true, "largest_spin_moment_within_a_sphere_μB": 4.19, "wave_type": "g", "mean_splitting_in_the_top_1_eV_of_filled_states_eV": 0.001, "mean_splitting_in_the_bottom_1_eV_of_empty_states_eV": 0.001, "largest_splitting_in_those_filled_states_eV": 0.007, "is_clearly_below_other_sorts_of_order": false, "best_other_order_less_best_altermagnet_meV_per_magnetic_atom": 0.1}, "structure": {"cell": {"a": 9.815, "c": 7.583}, "sites": [["K", "6c", 0.1467, 0.8533, 0], ["K", "6c", 0.4717, 0.5283, 0.3199], ["Mn", "2b", "1/3", "2/3", 0.704], ["S", "2b", "1/3", "2/3", 0.0272], ["S", "6c", 0.196, 0.804, 0.6048]], "relaxed_in": "r²SCAN+rVV10", "starting_structure": "a measured one from the Crystallography Open Database"}, "ground_state": {"method": "r²SCAN+rVV10", "program": "dft", "energy_above_hull_meV_per_atom": 0, "magnetic_order": "antiferromagnetic"}, "notes_on_the_results": {"notes": ["It is an altermagnet, of g-wave type. No translation or inversion takes one spin's atoms to the other's, but a sixfold screw rotation does. So the two spins' bands are split, with a sign that changes across four surfaces through Γ. Of the orders that were searched, the best that isn't an altermagnet lies within 0.5 meV per Mn of it, which is too close to rank. That compares the best order of each sort on the structure and k-points of the search's rougher runs, and so leaves out what each gains by relaxing. An order that alternates from cell to cell is no altermagnet. For each of the 3 distinct ways to double the cell, the one that is most like this order was also run, with no atom moved from this order's own relaxed structure. The lowest of those, which alternates across the (100) planes, lies within 0.5 meV per Mn of it, which is too close to rank. The energy that is given for the best other order counts the lowest of the doubled cells too.", "The splittings leave out spin–orbit coupling, and are between each band and the same band of the other spin at its k-point. The largest splitting found in the top 1 eV of the filled states is 0.007 eV, between −1.00 and −0.99 eV from the valence top, at a point near k = (0.3, 0, 0.17). Bands are paired in order of energy, which understates a splitting where they cross. Here k is in the reciprocal axes of the conventional cell."]}, "run_times": {"this_property": ["r²SCAN+rVV10 single point, 4 runs (spin-polarised): from 23 s (22 atoms, 4×4×4 k-mesh) to 40 s (44 atoms, 32 k-points) on 16 vCPUs (AMD EPYC), summing to 2.2 min."]}}